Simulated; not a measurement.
{"formula": "Ba2Mg2Pd", "space_group": "C2/c", "property": "optical response and colour of a metal", "method": {"name": "r²SCAN", "program": "dft", "known_error": "In our tests on 21 metals, its reflectance near 633 nm missed the measured one by 4 percentage points in the median, but by 19 to 28 in copper, TiN and AuAl₂, and in an earlier test by 38 in VN."}, "notes": ["The spectrum is that of independent particles, without local fields or spin–orbit coupling. The free electrons' damping isn't calculated, but taken as 0.1 eV. The transitions between bands are smeared by 0.1 eV, and their lifetimes, which would smooth peaks and dips, are left out.", "A reflectance is a flat surface's at normal incidence, and the colour is that of its mirror reflection in daylight. They and ε are means over polarisations. The film is free-standing and has that mean ε, and the sunlight is AM1.5G. The sphere is far smaller than the wavelength, and a value for a range is a mean over photon energy.", "The lowest plasmon is taken as the first energy at which ε₁ rises through zero with an ε₂ under 2, or under 5 if that zero is sharp. The strongest peak of energy loss can lie far higher."], "values": {"unscreened_plasma_energy_of_free_electrons_eV": 2.18, "least_unscreened_plasma_energy_over_polarisations_eV": 1.98, "polarisation_of_plasmon_and_onset": "in the direction in which the crystal conducts best", "lowest_plasmon_eV": 7.65, "interband_onset_eV": null, "reflectance_percent": {"450 nm": 48, "550 nm": 55, "633 nm": 58, "650 nm": 58}, "permittivity_at_633_nm": {"ε1": -5.7, "ε2": 13}, "interband_ε2": {"0.5 eV": 69, "0.75 eV": 42, "1 eV": 32, "1.25 eV": 22, "1.5 eV": 17, "2 eV": 12, "3 eV": 7.4, "5 eV": 2.8}, "plasmonic_quality_−ε1/ε2_at_633_nm": 0.45, "colour_CIELAB": {"L*": 79, "a*": -1, "b*": 6, "C*": 6}, "sunlight_absorbed_by_an_opaque_piece_percent": 40, "daylight_through_a_10_nm_film_percent": 37, "width_of_hyperbolic_range_eV": 0.0, "absorption_of_a_small_sphere_in_water_um2_per_um3": {"400 to 700 nm": 29, "700 to 1350 nm": 7.0}, "mean_interband_ε2_from_800_to_2500_nm": 33}, "structure": {"cell": {"a": 13.168, "b": 7.132, "c": 7.508, "beta": 109.4}, "sites": [["Ba", "8f", 0.154, 0.0832, 0.1245], ["Mg", "8f", 0.0888, 0.4031, 0.465], ["Pd", "4e", 0, 0.6986, 0.25]], "relaxed_in": "r²SCAN", "starting_structure": "a calculated one from the Alexandria database"}, "ground_state": {"method": "r²SCAN", "program": "dft", "energy_above_hull_meV_per_atom": 87, "magnetic_order": "none"}, "notes_on_the_results": {"notes": ["The free electrons' plasma energy is 2.18 eV (2.5 at 22° from c, 2.1 along b and 2.0 at 41° from a). The plasmon is given for light polarised in the direction in which the crystal conducts best. With the transitions between bands, the lowest plasmon lies at 7.65 eV, where that polarisation's ε₁ rises through zero and ε₂, with the free electrons' part, is 0.74.", "For light polarised in the direction in which the crystal conducts best, the ε₂ of the transitions between bands is already over 1 at 0.3 eV, the lowest energy that is looked at, so no onset is given. A clear window, in which it stays under 1 just above the plasmon, is looked for only where the plasmon lies under 5 eV.", "At 633 nm, depending on the polarisation, the reflectance runs from 56 to 60%, a contrast of 4 points.", "The absorption of a small sphere of it in water has no strong, clear peak between 0.5 and 5 eV, but rises to 142 μm² per μm³ by 5 eV. The sphere's plasmon needs ε₁ near −3.5 and a small ε₂.", "From 7.65 eV to 8 eV, the highest that is looked at, ε₁ is negative for one polarisation and positive for another. But to count as hyperbolic it has to be larger in size than ε₂ in both, and no such range is 0.05 eV wide. Within that stretch it comes nearest at 7.77 eV, where ε is −0.08 + 0.95i along b and 0.07 + 0.78i at 21° from c."]}, "run_times": {"this_property": ["r²SCAN single point with independent-particle optics (10 atoms, 180 k-points, 90-point k-mesh for the optics, 178 bands, k·p interpolation between the k-points): 51 s on 16 vCPUs (AMD EPYC)."]}}